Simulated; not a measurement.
{"series": "The ions of MoCl₂₋ₙ(NMe2)ₙ, in the gas", "what_changes": "the number of Cl ligands that NMe2 replaces, n", "about": "These values are gathered from the members' own records, and the series may have further members that aren't given here. A pair of members is compared in the methods that have both. The methods disagree on it if two put it in opposite orders, each by more than any stated margin, and it's otherwise too close to tell if one is within that margin. Signs are counted likewise. A percentage is null where the mean size is within the margin. Agreement between methods doesn't show that they're right.", "quantities": [{"quantity": "the vertical ionisation energy, in eV", "methods_and_checks": ["Single points in PySCF, in a triple-zeta basis with diffuse functions (quadruple zeta for CCSD(T)), on ωB97X-D3(BJ) structures, with a shared spin–orbit shift and, unless the value is vertical, zero-point energy. A member may never have been made. The check that follows covers only the members that are marked as within it. On 24 measured vertical ionisation energies of transition metals' compounds (d⁰ and d¹⁰ halides and oxides, metallocenes and two carbonyls), ωB97M-V is off by a mean of 0.22 eV (2.3%), which passes the limit of 5% that was set beforehand, as do its trends."], "members": [{"member": "MoCl2", "ωB97M-V": 8.88, "PBE0-D3(BJ)": 8.83, "r²SCAN-D4": 8.67, "B2GP-PLYP-D3(BJ)": 8.73, "CCSD(T)": 8.78}, {"member": "MoCl(NMe2)", "note": "In the reference determinant of B2GP-PLYP-D3(BJ), MoCl(NMe2)⁺ at the neutral's structure is a mixture of spins (⟨S²⟩ is 4.18, against 3.75 for a pure quartet), which makes B2GP-PLYP-D3(BJ) less sure.", "ωB97M-V": 7.48, "PBE0-D3(BJ)": 7.49, "r²SCAN-D4": 7.54, "B2GP-PLYP-D3(BJ)": 7.66, "CCSD(T)": 7.6}, {"member": "Mo(NMe2)2", "note": "In the reference determinant of CCSD(T), Mo(NMe2)2⁺ at the neutral's structure is a mixture of spins (⟨S²⟩ is 4.17, against 3.75 for a pure quartet), which makes CCSD(T) and B2GP-PLYP-D3(BJ) less sure.", "ωB97M-V": 6.53, "PBE0-D3(BJ)": 6.42, "r²SCAN-D4": 6.36, "B2GP-PLYP-D3(BJ)": 6.68, "CCSD(T)": 6.54}], "agreement": {"margin": 0.05, "all methods": {"on_each_member's_sign": {"agree": 3, "disagree": 0}, "on_each_pair's_order": {"agree": 3, "disagree": 0}}, "PBE0-D3(BJ) against ωB97M-V": {"on_each_member's_sign": {"agree": 3, "disagree": 0}, "on_each_pair's_order": {"agree": 3, "disagree": 0}, "mean_difference": -0.05, "mean_absolute_difference_as_percent_of_the_mean_size": 0.7, "mean_absolute_difference_in_changes_between_members_as_percent_of_their_mean_size": 5.1}, "r²SCAN-D4 against ωB97M-V": {"on_each_member's_sign": {"agree": 3, "disagree": 0}, "on_each_pair's_order": {"agree": 3, "disagree": 0}, "mean_difference": -0.107, "mean_absolute_difference_as_percent_of_the_mean_size": 1.9, "mean_absolute_difference_in_changes_between_members_as_percent_of_their_mean_size": 11.5}, "B2GP-PLYP-D3(BJ) against ωB97M-V": {"on_each_member's_sign": {"agree": 3, "disagree": 0}, "on_each_pair's_order": {"agree": 3, "disagree": 0}, "mean_difference": 0.06, "mean_absolute_difference_as_percent_of_the_mean_size": 2.1, "mean_absolute_difference_in_changes_between_members_as_percent_of_their_mean_size": 14.0}, "CCSD(T) against ωB97M-V": {"on_each_member's_sign": {"agree": 3, "disagree": 0}, "on_each_pair's_order": {"agree": 3, "disagree": 0}, "mean_difference": 0.01, "mean_absolute_difference_as_percent_of_the_mean_size": 1.0, "mean_absolute_difference_in_changes_between_members_as_percent_of_their_mean_size": 9.4}}}, {"quantity": "the adiabatic ionisation energy, in eV", "methods_and_checks": ["Single points in PySCF, in a triple-zeta basis with diffuse functions (quadruple zeta for CCSD(T)), on ωB97X-D3(BJ) structures, with a shared spin–orbit shift and, unless the value is vertical, zero-point energy. A member may never have been made. Each ion has the lowest form that any start reached. Other isomers weren't searched for, and may lie lower. The check that follows covers only the members that are marked as within it. On 23 measured adiabatic ionisation energies of transition metals' compounds (small oxides, carbonyls, Cp compounds and three monofluorides), ωB97M-V is off by a mean of 0.22 eV (2.9%), which passes the limit of 5% that was set beforehand, as do its trends."], "members": [{"member": "MoCl2", "ωB97M-V": 8.69, "PBE0-D3(BJ)": 8.64, "r²SCAN-D4": 8.52, "B2GP-PLYP-D3(BJ)": 8.56, "CCSD(T)": 8.62}, {"member": "MoCl(NMe2)", "ωB97M-V": 6.9, "PBE0-D3(BJ)": 6.86, "r²SCAN-D4": 6.79, "B2GP-PLYP-D3(BJ)": 6.87, "CCSD(T)": 6.9}, {"member": "Mo(NMe2)2", "ωB97M-V": 5.84, "PBE0-D3(BJ)": 5.78, "r²SCAN-D4": 5.69, "B2GP-PLYP-D3(BJ)": 5.68, "CCSD(T)": 5.8}], "agreement": {"margin": 0.05, "all methods": {"on_each_member's_sign": {"agree": 3, "disagree": 0}, "on_each_pair's_order": {"agree": 3, "disagree": 0}}, "PBE0-D3(BJ) against ωB97M-V": {"on_each_member's_sign": {"agree": 3, "disagree": 0}, "on_each_pair's_order": {"agree": 3, "disagree": 0}, "mean_difference": -0.05, "mean_absolute_difference_as_percent_of_the_mean_size": 0.7, "mean_absolute_difference_in_changes_between_members_as_percent_of_their_mean_size": 0.7}, "r²SCAN-D4 against ωB97M-V": {"on_each_member's_sign": {"agree": 3, "disagree": 0}, "on_each_pair's_order": {"agree": 3, "disagree": 0}, "mean_difference": -0.143, "mean_absolute_difference_as_percent_of_the_mean_size": 2.0, "mean_absolute_difference_in_changes_between_members_as_percent_of_their_mean_size": 2.1}, "B2GP-PLYP-D3(BJ) against ωB97M-V": {"on_each_member's_sign": {"agree": 3, "disagree": 0}, "on_each_pair's_order": {"agree": 3, "disagree": 0}, "mean_difference": -0.107, "mean_absolute_difference_as_percent_of_the_mean_size": 1.5, "mean_absolute_difference_in_changes_between_members_as_percent_of_their_mean_size": 4.6}, "CCSD(T) against ωB97M-V": {"on_each_member's_sign": {"agree": 3, "disagree": 0}, "on_each_pair's_order": {"agree": 3, "disagree": 0}, "mean_difference": -0.0367, "mean_absolute_difference_as_percent_of_the_mean_size": 0.5, "mean_absolute_difference_in_changes_between_members_as_percent_of_their_mean_size": 2.5}}}, {"quantity": "the adiabatic electron affinity, in eV", "methods_and_checks": ["Single points in PySCF, in a triple-zeta basis with diffuse functions (quadruple zeta for CCSD(T)), on ωB97X-D3(BJ) structures, with a shared spin–orbit shift and, unless the value is vertical, zero-point energy. A member may never have been made. Each ion has the lowest form that any start reached. Other isomers weren't searched for, and may lie lower. The check that follows covers only the members that are marked as within it. On 36 measured adiabatic electron affinities of transition metals' compounds (mostly oxides and carbonyls, with only two halides), ωB97M-V is off by a mean of 0.20 eV (9.8%), which passes the limit of 12% that was set beforehand, as do its trends."], "members": [{"member": "MoCl2", "ωB97M-V": 2.35, "PBE0-D3(BJ)": 2.38, "r²SCAN-D4": 2.34, "B2GP-PLYP-D3(BJ)": 2.36, "CCSD(T)": 2.45}, {"member": "MoCl(NMe2)", "note": "The quartet of MoCl(NMe2)⁻ lies too close to its sextet to be sure of its spin.", "ωB97M-V": 1.07, "PBE0-D3(BJ)": 1.07, "r²SCAN-D4": 1.01, "B2GP-PLYP-D3(BJ)": 0.99, "CCSD(T)": 1.07}, {"member": "Mo(NMe2)2", "note": "In the reference determinant of B2GP-PLYP-D3(BJ), Mo(NMe2)2⁻ is a mixture of spins (⟨S²⟩ is 4.14, against 3.75 for a pure quartet), which makes B2GP-PLYP-D3(BJ) less sure.", "ωB97M-V": 0.59, "PBE0-D3(BJ)": 0.31, "r²SCAN-D4": 0.26, "B2GP-PLYP-D3(BJ)": 0.41, "CCSD(T)": 0.58}], "agreement": {"margin": 0.05, "all methods": {"on_each_member's_sign": {"agree": 3, "disagree": 0}, "on_each_pair's_order": {"agree": 3, "disagree": 0}}, "PBE0-D3(BJ) against ωB97M-V": {"on_each_member's_sign": {"agree": 3, "disagree": 0}, "on_each_pair's_order": {"agree": 3, "disagree": 0}, "mean_difference": -0.0833, "mean_absolute_difference_as_percent_of_the_mean_size": 7.7, "mean_absolute_difference_in_changes_between_members_as_percent_of_their_mean_size": 17.6}, "r²SCAN-D4 against ωB97M-V": {"on_each_member's_sign": {"agree": 3, "disagree": 0}, "on_each_pair's_order": {"agree": 3, "disagree": 0}, "mean_difference": -0.133, "mean_absolute_difference_as_percent_of_the_mean_size": 10.0, "mean_absolute_difference_in_changes_between_members_as_percent_of_their_mean_size": 18.2}, "B2GP-PLYP-D3(BJ) against ωB97M-V": {"on_each_member's_sign": {"agree": 3, "disagree": 0}, "on_each_pair's_order": {"agree": 3, "disagree": 0}, "mean_difference": -0.0833, "mean_absolute_difference_as_percent_of_the_mean_size": 6.7, "mean_absolute_difference_in_changes_between_members_as_percent_of_their_mean_size": 10.8}, "CCSD(T) against ωB97M-V": {"on_each_member's_sign": {"agree": 3, "disagree": 0}, "on_each_pair's_order": {"agree": 3, "disagree": 0}, "mean_difference": 0.03, "mean_absolute_difference_as_percent_of_the_mean_size": 2.7, "mean_absolute_difference_in_changes_between_members_as_percent_of_their_mean_size": 6.3}}}, {"quantity": "the peak of the total cross section for ionisation by electrons, in Å²", "methods_and_checks": ["The binary-encounter-Bethe (BEB) model, on PySCF's Hartree–Fock orbitals with its threshold moved to DFT's ionisation energy, or on G₀W₀'s levels from ωB97X-D3(BJ). Both have core potentials beyond Ne. On 1 measured peak cross section of a transition metal's compound, BEB on Hartree–Fock's levels is off by 0.30 Å² (2.0%), but that is too few to judge."], "members": [{"member": "MoCl2", "BEB on Hartree–Fock's levels": 11.1, "BEB on G₀W₀'s levels": 12.7}, {"member": "MoCl(NMe2)", "BEB on Hartree–Fock's levels": 15.8, "BEB on G₀W₀'s levels": 18.4}, {"member": "Mo(NMe2)2", "BEB on Hartree–Fock's levels": 21.0, "BEB on G₀W₀'s levels": 24.8}], "agreement": {"BEB on G₀W₀'s levels against BEB on Hartree–Fock's levels": {"on_each_member's_sign": {"agree": 3, "disagree": 0}, "on_each_pair's_order": {"agree": 3, "disagree": 0}, "mean_difference": 2.67, "mean_absolute_difference_as_percent_of_the_mean_size": 16.7, "mean_absolute_difference_in_changes_between_members_as_percent_of_their_mean_size": 22.2}}}, {"quantity": "the mean static electronic polarisability, in Å³", "methods_and_checks": ["ωB97M-V without its VV10 term, in PySCF, with all electrons in x2c-TZVPPall and diffuse functions. The polarisability is the electronic part alone, from the dipole in small static fields. The check that follows covers only the members that are marked as within it. On 16 measured polarisabilities (of hydrides, halides, three metallocenes and OsO4), ωB97M-V is off by a mean of 0.31 Å³ (3.6%), which passes the limit of 6% that was set beforehand, as do its trends."], "members": [{"member": "MoCl2", "ωB97M-V": 10.7}, {"member": "MoCl(NMe2)", "ωB97M-V": 15.0}, {"member": "Mo(NMe2)2", "ωB97M-V": 19.4}]}]}